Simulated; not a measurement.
{"property": "adsorption energy", "adsorbate": "OH", "adsorbate_name": "hydroxyl radical", "adsorbate_formula": "HO", "surface": "bare monoclinic WO₃(001)", "series": ["Adsorption of OHx on bare monoclinic WO₃(001), changing the number of H", "Adsorption of the radicals CH3, NH2, OH and F on bare monoclinic WO₃(001), changing the element", "Adsorption of OH on bare oxides, changing the oxide"], "definition": "The energy of the slab with one adsorbate, less those of the relaxed clean slab and the free adsorbate, so that a negative one means binding. It has no zero-point, thermal or spin–orbit term.", "method": "Plane-wave PAW DFT, with a dipole correction and Gaussian smearing of 0.01 eV, extrapolated to none. r²SCAN+rVV10 relaxed the slabs at a cutoff of 570 eV with a shifted 2×2 mesh. rev-vdW-DF2, RPBE-D3, HSE06-D3 and ωB97M-V are self-consistent single points on those structures, at 510 eV (570 for ωB97M-V). D3 is the dftd3 library's, with zero damping for RPBE and Becke–Johnson damping for HSE06. The free adsorbate is in a box, at Γ. The DFT code's cutoffs are the middle of a smooth edge, and its single points have its search for lower electronic states. Its runs with the adsorbate are spin-polarised, with the total moment held.", "slab": "The slab was cut from the bulk crystal, with 4 layers of octahedra, of which the lowest 2 are held. Half of the outer W keep their upright O. Its back is bare and relaxed. Its cell has 96 O and 32 W, and one adsorbate on one side, which is 0.92 per nm².", "search": "The learned potential PET-MAD with D3 proposed poses from 80 starts and 24 further moves. DFT took a few steps in 10 trials, and went on to relax 2. The search was for the whole molecule, and didn't look for its reactions, whose products may lie much lower. Starts were put in contact, so a barrier may lie between the gas and a structure here.", "known_errors": "Against 25 measured energies of small molecules on bare MgO, TiO₂ and ZnO, r²SCAN+rVV10 passed our check. It missed them by 0.12 eV on average (20% of their mean), always binding too strongly, and changes between like cases by 0.08 eV (23%). The other methods' errors in the energies were 9% in rev-vdW-DF2, 17% in RPBE-D3, 24% in HSE06-D3 and 19% in ωB97M-V. None of those adsorbates was a radical or a reactive fragment, so this case counts as unchecked. In 76 adsorptions of molecules on silicon and, less often, its oxide and nitride, mostly weak ones, the mean differences from our values corrected to CCSD(T) were 8% (0.05 eV) for r²SCAN+rVV10, 10% for rev-vdW-DF2, 12% for ωB97M-V, 15% for RPBE-D3 and 17% for HSE06-D3. In 70 random cases, two searches that were at least as thorough as this one differed by over 0.05 eV in five (by up to 1.2 eV, or about 50%), and in a sixth only one of them found a minimum with the molecule whole. So a lower structure is missed in a few per cent or more. In 25 cases, 1.3 to 2 times the area moved the energy by 0.02 eV on average (1%), and 0.19 at most. In 27 cases on nine crystalline faces, a slab half as thick again moved it by 0.01 eV on average (1%) and 0.08 at most, but on rutile TiO₂(110) the thickness moved it by up to 0.3 eV (12%).", "notes": ["The crystal's relaxed lattice is up to 2.5% from the measured one (Acta Cryst. B 25, 1420), and the slab's W planes lie 3 to 4% further apart than in that relaxed crystal."], "adsorption_energy_eV": {"r²SCAN+rVV10": -1.07, "rev-vdW-DF2": -1.11, "RPBE-D3": -0.68, "HSE06-D3": -0.66, "ωB97M-V": -0.83}, "agreement": "The 5 functionals agree on the sign. They span 0.45 eV, or 42% of r²SCAN+rVV10's value.", "in_r²SCAN+rVV10": {"geometry": {"about": "A bond here is a distance within 0.4 Å of the sum of two covalent radii, or 0.3 Å with H.", "binding": "Its O is bonded to 1 W of the surface. It donates 1 hydrogen bond.", "bonds_to_the_surface": {"adsorbate O to surface W (which had bonds to 5 O)": {"ang": [2.19], "bond_index_ICOBI": [0.34]}}, "hydrogen_bonds_ang": [{"adsorbate O–H···O": 1.89}], "height_of_its_lowest_O_over_the_outermost_O_ang": -0.2, "its_most_changed_bonds_free_and_adsorbed_ang": {"O–H": [[0.973, 0.988]]}, "largest_move_in_the_slab_but_for_H_ang": {"O": 0.34}, "shortest_distance_to_its_periodic_images_ang": 9.7}, "parts_of_the_energy_eV": {"straining_the_slab": 0.31, "straining_the_adsorbate": 0.01, "joining_the_two_in_those_shapes": -1.39}, "rVV10's_term_within_the_whole_eV": -0.16, "bader_charges_e": {"net_on_the_adsorbate's_atoms": -0.1, "at_its_closest_bonds_before_and_after": {"adsorbate O": [-0.56, -0.73], "surface W (which had bonds to 5 O)": [3.13, 3.17]}}, "dipole_of_the_free_adsorbate_debye": 1.64, "shift_of_the_vacuum_level_on_adsorption_eV": -0.08, "moments_muB": {"free_adsorbate": 1.0, "clean_slab": 0.0, "slab_with_the_adsorbate": 1.0, "of_which_on_the_adsorbate_by_hirshfeld": 0.75}, "vibrations": {"about": "Harmonic and unscaled. The slab is fixed. Modes against the surface are rough, and those under 100 cm⁻¹ aren't listed.", "free_per_cm": [3716], "adsorbed_per_cm": [3385, 847, 615, 338, 224, 164], "change_of_zero_point_energy_on_adsorption_eV": 0.12}, "other_relaxed_structures": [{"binding": "Its O is bonded to 1 W of the surface. It donates 1 hydrogen bond.", "closest_bonds": ["adsorbate O to surface W (which had bonds to 5 O), 2.23 Å"], "energy_from_the_same_zero_eV": -1.04}], "structure": {"about": "In Å, from the slab's nearest atom, with z along the outward normal.", "cell_ang": [[10.416, 0.0, 0.0], [-0.042, 10.416, 0.0], [0.0, 0.0, 33.0]], "adsorbate": ["O 2.06 -1.96 -0.09", "H 1.32 -1.34 0.12"], "nearest_atoms_of_the_slab": ["O 0.00 0.00 0.00", "W 2.50 -2.14 -2.23", "O 0.91 -3.12 -1.68", "O 1.26 -0.57 -2.29", "O 3.57 -3.54 -1.72", "O 3.85 -0.91 -2.06", "W -0.08 0.49 -1.64", "O -1.42 -0.89 -2.16", "O 4.67 0.54 0.16", "O -0.49 -4.63 0.14", "O 0.98 2.04 -1.56", "W -0.28 -4.60 -1.54"]}}, "orbital_levels_from_the_vacuum_eV": {"about": "A thin slab's edges differ from a thick crystal's, and may be those of either face. An empty level within 1.2 eV of the vacuum is left out.", "r²SCAN+rVV10": {"clean_slab_over_the_whole_zone": {"highest_filled": -8.24, "lowest_empty": -6.9}, "free_adsorbate": {"highest_filled": -7.69, "lowest_empty": -5.34}, "clean_slab_on_the_mesh": {"highest_filled": -8.37, "lowest_empty": -6.31}, "with_the_adsorbate_on_the_mesh": {"highest_filled": -8.3, "lowest_empty": -7.08, "shares_of_those_on_the_adsorbate": [0.0, 0.71]}}, "HSE06": {"clean_slab_over_the_whole_zone": {"highest_filled": -8.99, "lowest_empty": -6.78}, "free_adsorbate": {"highest_filled": -8.82, "lowest_empty": -4.72}, "clean_slab_on_the_mesh": {"highest_filled": -9.12, "lowest_empty": -6.17}, "with_the_adsorbate_on_the_mesh": {"highest_filled": -9.01, "lowest_empty": -6.58, "shares_of_those_on_the_adsorbate": [0.0, 0.73]}}}, "runs_below": "They are those on the slab with its adsorbate, and any that ran out of memory. The references' had like inputs, and are left out with their warnings. The first steps were stopped after six on purpose, which the DFT code can call a failure.", "run_times": ["search for poses with the learned potential PET-MAD-S 1.6.0 and D3 (130 atoms): 1,246 s on 16 vCPUs (Intel Xeon).", "r²SCAN+rVV10 first steps from several poses in the DFT code, 3 runs (130 atoms): 1,294 to 4,414 s each on 16 vCPUs (AMD EPYC, Intel Xeon).", "r²SCAN+rVV10 relaxation, 2 runs (130 atoms): 525 to 943 s each on 16 vCPUs (AMD EPYC, Intel Xeon).", "r²SCAN+rVV10 forces at displaced structures, for vibrations, in the DFT code (130 atoms): 2,761 s on 16 vCPUs (Intel Xeon).", "r²SCAN+rVV10 single point, 2 runs (130 atoms): 221 to 1,061 s each on 16 vCPUs (AMD EPYC, Intel Xeon).", "rev-vdW-DF2 and RPBE single points (130 atoms): 538 s on 16 vCPUs (AMD EPYC).", "run in the DFT code that needed more memory, 2 runs: 2,197 to 2,772 s each on 16 vCPUs (AMD EPYC, Intel Xeon).", "HSE06 single point (130 atoms): 1,366 s on 32 vCPUs (AMD EPYC).", "ωB97M-V single point (130 atoms): 5,021 s on 32 vCPUs (AMD EPYC)."]}